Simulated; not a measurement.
{"formula": "MoFe2Pt", "space_group": "I-4m2", "property": "orbital make-up of the electronic states", "method": {"name": "r²SCAN, with Löwdin's projections of the states", "program": "our DFT code", "known_error": "In our tests on 61 crystals, our DFT code and VASP agreed within 0.05 eV on a centre and 1 point on a share nine times in ten, but another choice of orbitals often changes a share by 10 to 60% of itself, and typically moves a centre by 0.1 eV, or by 0.3 for an early metal's d and 0.7 for a metal's p."}, "notes": ["Our DFT code projects the states on free atoms' orbitals, made orthogonal by Löwdin's method, and our own script averages over energy, so counts and shares are approximate.", "A shell's centre is the mean energy of the middle 80% of its filled states, over all its element's atoms, and its marks are the means around their 10% and 90% points. Its count includes its share of the bonds, so a formally empty shell has one too.", "Energies are from the Fermi level, and states are counted down to −12 eV, or −17 for Mo 4d. A shell may have gaps between its marks, so its centre is a mean and needn't be a level. Weight in a distant band can pull a mark far out, and the centre too.", "Densities of states are of both spins, and are converged to about 5%, except beside narrow peaks and in dips. Those at the Fermi level are averaged over about 0.1 eV, so beside a steep edge they take in its tail.", "The rest of the states lies in shells that aren't named, such as most elements' outer s, or in no orbital, as between the atoms. Most metals' empty p shells aren't projected on, so their neighbours' counts and shares take in part of that weight.", "These states are calculated without spin–orbit coupling, which would split Pt 5d.", "The remaining notes are on the crystal's structure and ground state.", "r²SCAN puts the magnetic metals Cr, Fe and Co too low in energy beside many of their compounds, so one that has been made can seem unstable, most of all where that element is among its competing phases.", "r²SCAN can give a metal moments that are too large, or that the real one lacks, and can choose the wrong order."], "structure": {"cell": {"a": 3.734, "c": 7.794}, "sites": [["Mo", "2a", 0, 0, 0], ["Fe", "2b", 0, 0, 0.5], ["Fe", "2c", 0, 0.5, 0.25], ["Pt", "2d", 0, 0.5, 0.75]], "relaxed_in": "r²SCAN", "starting_structure": "a calculated one from the Alexandria database"}, "values": {"filled_shells": {"Mo 4d": {"electrons_per_atom": 5.3, "centre_eV": -3.12, "lower_mark_eV": -5.9, "upper_mark_eV": -0.7}, "Fe 3d": {"electrons_per_atom": 6.7, "centre_eV": -2.79, "lower_mark_eV": -5.1, "upper_mark_eV": -0.8}, "Pt 5d": {"electrons_per_atom": 8.9, "centre_eV": -4.53, "lower_mark_eV": -6.0, "upper_mark_eV": -1.9}}, "states_at_the_fermi_level_per_eV_per_atom": 0.66, "mean_states_per_eV_per_atom_in_ranges_from_the_fermi_level": {"−1.5 to 0 eV": 0.85, "−0.3 to 0 eV": 0.72, "0 to 0.3 eV": 0.67, "0 to 1.5 eV": 1.0}, "shares_at_the_fermi_level_percent": {"Fe 3d": 49, "Mo 4d": 34, "Pt 5d": 7, "the rest": 9}, "states_at_the_fermi_level_per_eV_per_atom_of_its_element": {"Mo 4d": 0.9, "Fe 3d": 0.65, "Pt 5d": 0.19}}, "ground_state": {"method": "r²SCAN", "program": "our DFT code", "energy_above_hull_meV_per_atom": 154, "magnetic_order": "ferrimagnetic"}, "notes_on_the_results": {"notes": ["Within 1.5 eV of the Fermi level the density of states, per eV and atom and averaged over about 0.1 eV, is highest (1.24) at the upper end of that range. Within 1.5 eV of the Fermi level it is lowest (0.63) at +0.05 eV."]}, "run_times": {"this_property": ["Our DFT code, r²SCAN single point with density of states (4 atoms, 11×11×11 k-mesh, 20×20×20 k-mesh for the density of states, spin-polarised): 53 s on 16 vCPUs (Intel Xeon)."]}}